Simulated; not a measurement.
{"formula": "Li2CuNiF6", "space_group": "P2_1/c", "property": "orbital make-up of the electronic states", "method": {"name": "r²SCAN+U (U = 3 eV on Cu and 2.4 eV on Ni), with Löwdin's projections of the states", "program": "our DFT code", "known_error": "In our tests on eleven compounds of Cr to Ni, VASP's U, which acts on other orbitals than our DFT code's, gave the d states 1 to 9 points more of the valence edge, in one made the lowest empty state another band's, and moved the d states' centre up by up to 0.4 eV and the anion's p down by up to 0.6 in the five where those were compared, while another choice of orbitals often changes a share by 10 to 60% of itself."}, "notes": ["Our DFT code projects the states on free atoms' orbitals, made orthogonal by Löwdin's method, and our own script averages over energy, so counts and shares are approximate.", "A shell's centre is the mean energy of the middle 80% of its filled states, over all its element's atoms, and its marks are the means around their 10% and 90% points. Its count includes its share of the bonds, so a formally empty shell has one too.", "What a shell has below the lowest energy that is counted, as in the 2s bands of N, O and F, is left out, so its count can be short.", "Energies are from the valence-band top, and states are counted down to −12 eV. A shell may have gaps between its marks, so its centre is a mean and needn't be a level. Weight in a distant band can pull a mark far out, and the centre too.", "The U lowers the filled states of the shell that it acts on and raises the empty ones, so these figures depend on its size.", "The shares of the highest filled and the lowest empty state are means over any states that are degenerate with them. Those within 0.3 eV can differ, since a flatter band nearby can outweigh that state.", "The rest of the states lies in shells that aren't named, such as most elements' outer s, or in no orbital, as between the atoms. Most metals' empty p shells aren't projected on, so their neighbours' counts and shares take in part of that weight.", "The remaining notes are on the crystal's structure and ground state.", "In our tests on five chlorides and bromides, the gap in r²SCAN with a U was up to 1.5 eV too narrow. We have tested no fluoride, whose gap may be several eV too narrow.", "r²SCAN+U can choose the wrong magnetic order, or give one to a crystal that really has none.", "Where Cu is beyond divalent, the gap and the moments can be false: r²SCAN with a U gave both to LaCuO₃, whose films are paramagnetic metals (Wang et al., arXiv:2504.07369, 2025)."], "caution": "The crystal's structure or ground state is in some doubt; see the notes after the results.", "values": {"filled_shells": {"Cu 3d": {"electrons_per_atom": 9.1, "centre_eV": -2.9, "lower_mark_eV": -5.4, "upper_mark_eV": -0.9}, "Ni 3d": {"electrons_per_atom": 8.1, "centre_eV": -1.7, "lower_mark_eV": -4.8, "upper_mark_eV": -0.4}, "F 2p": {"electrons_per_atom": 5.8, "centre_eV": -3.06, "lower_mark_eV": -5.0, "upper_mark_eV": -1.2}}, "shares_within_0.3_eV_of_the_valence_band_top_percent": {"F 2p": 40, "Ni 3d": 35, "Cu 3d": 24, "the rest": 1}, "shares_within_0.3_eV_of_the_conduction_band_bottom_percent": {"Cu 3d": 78, "F 2p": 19, "Ni 3d": 1, "the rest": 3}, "shares_of_the_highest_filled_state_percent": {"F 2p": 41, "Ni 3d": 35, "Cu 3d": 22, "the rest": 1}, "shares_of_the_lowest_empty_state_percent": {"Cu 3d": 79, "F 2p": 17, "the rest": 3}}, "structure": {"cell": {"a": 4.993, "b": 5.13, "c": 9.191, "beta": 121.53}, "sites": [["Li", "4e", 0.2482, 0.0341, 0.7396], ["Cu", "2a", 0, 0, 0], ["Ni", "2d", 0.5, 0, 0.5], ["F", "4e", 0.0956, 0.1792, 0.436], ["F", "4e", 0.2377, 0.6728, 0.4127], ["F", "4e", 0.4102, 0.1062, 0.2694]], "relaxed_in": "r²SCAN+U (U = 3 eV on Cu and 2.4 eV on Ni)", "starting_structure": "a calculated one from the Alexandria database"}, "ground_state": {"method": "r²SCAN+U", "program": "our DFT code", "energy_above_hull_meV_per_atom": 23, "magnetic_order": "antiferromagnetic", "kind_of_order_is_decided_in_this_method": false}, "notes_on_the_results": {"notes": ["The remaining notes are on the crystal's structure and ground state.", "The magnetic order is undecided, since the lowest states are too close to rank with confidence.", "The gap depends on the order: in r²SCAN+U and on the same k-points, another state, with a net moment of 1.0 μB per formula unit, has a gap that is 0.16 eV narrower.", "The electrons with a U may settle in several states, and this is the lowest that a search found in this cell."]}, "run_times": {"this_property": ["Our DFT code, r²SCAN+U single point with density of states (20 atoms, 100 k-points, 847-point k-mesh for the density of states, spin-polarised): 1.8 min on 16 vCPUs (Intel Xeon)."]}}